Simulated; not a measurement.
{"film": "Ru", "face": "Ru(0001)", "precursor": "Ru(acac)2(CO)2", "co_reactants": ["(CH3)3CNH2"], "abbreviations": {"Hacac": "acetylacetone (enol), C5H8O2", "acac": "acetylacetonate, C5H7O2"}, "about": "A calculated cycle of thermal atomic layer deposition (ALD), in growth on one face of the film itself, so it says nothing of nucleation on another material. Its values are calculated, and use a measurement only where they say so. The precursor and the process may never have been tried, and volatility wasn't calculated. * marks an adsorbed species, (g) a gas and (s) a solid. Formulas show which atoms are joined, and no multiple bonds.", "caveat": "In rev-vdW-DF2's tests of this slab with Cl, CO and an adatom, a finer k-mesh than the energies' moved an energy of adsorption by up to 0.01 eV (0.5%), a wider cell (where the site was the same) by 0.01 eV (0.6%), and more held layers by 0.07 eV (3.3%), where the percentages are of those energies' mean size.", "series": ["Thermal ALD on Ru(0001) with (CH3)3CNH2, in which the metal's precursor changes", "Thermal ALD on Ru(0001) from Ru(acac)2(CO)2, in which the co-reactant changes", "Thermal ALD from Ru(acac)2(CO)2 and (CH3)3CNH2, in which the film or its face changes"], "conditions": "Ru(acac)2(CO)2 at 10 Pa for 2 s, then (CH3)3CNH2 at 100 Pa for 10 s, each followed by 5 s in vacuum.", "method": {"slab": "The slab was cut from the crystal at rev-vdW-DF2's lattice (a = 2.711, c = 4.276 Å), and is 6.4 Å thick, with its lowest 50% of atoms held.", "dft": "Plane-wave PAW DFT in our DFT code. Each adsorbed fragment and each step was calculated alone on a slab about 11 to 14 Å wide. Learned potentials proposed poses and paths, and rev-vdW-DF2 gave the structures and the adsorbates' harmonic vibrations. r²SCAN+rVV10, optB88-vdW and RPBE are single points on those. optB88-vdW is close kin to rev-vdW-DF2, so their agreement shows little. RPBE has no dispersion, and can leave a molecule unbound on those structures, which acts as a false barrier to its landing, so its kinetics means little for bulky precursors.", "network": "The steps were listed by rule: the loss of each ligand, the scissions of small fragments, chosen transfers of H and of ligands, and the ways to volatile products. A step outside that list may be faster. A metal complex or silane that any of our cycles doses is taken only in the pose in which it lands, even where a step makes it on the face. Some have a form that is lower by 0.2 to about 2 eV, so such a step can be far too slow. A larger ligand breaks down only by the one or two routes that a rough search with the learned potential PET-MAD found easiest, and takes H in one order. That choice matters: for one Ru precursor, adding other cycles' carbon fragments cut the growth 7 to 600 times, and the precursor's own deposition thousands of times.", "rates": "Harmonic transition-state theory, on the adsorbates' own modes less a saddle's lowest, with those under 50 cm⁻¹ raised to that, and ideal gases with their full entropy. There's no tunnelling, and equivalent paths count once. Diffusion and a molecule's landing in its adsorbed state are assumed to have no barrier. An atom joins or leaves a solid, with no barrier, as a bare adatom. On a flat face a lone one usually lies well above the solid, so the last ligand may leave more easily at a real step or island. A metal atom can also do so with one of the face's O, as at a kink, and in a further run with one halogen. Either can give etching, which may or may not be real. Where DFT's layers of a compound film's own elements, or of Al or Zn, gather into islands, atoms also pass straight between those and the solids, which can speed etching as well as growth, though a step's values are a lone adatom's. Other atoms first have to leave theirs.", "simulation": "Our own mean-field rate equations, with 15 sites a nm² and nothing fitted to measurements, ran from the clean face for up to 100 cycles. Residues can go on building up for thousands, so even a growth that isn't marked as still changing may later fall, or stop. By-products never return, one with a metal, Si or B but no C or H leaves no faster than its vapour pressure in that functional allows (where it isn't also a reactant, and the calculated solids and 100 Pa of O2 can make it up; RPBE's is often many powers of ten above the others', and can give false etching), and the face keeps its structure. In a cycle, residues stay on top and block the face, and a solid that their chemical potentials favour is only noted. The precursor was also run by itself, on the steps that all its cycles on this face share, and once more with its metal's carbides, nitrides, oxides and phosphides free to grow and one atomic layer of the film within reach. Any carbon of its own can also become graphite, with no barrier, in a third such run, and in no other. In those three its own O, and its N except on a nitride, are crowded as its other fragments are. No other solid has a surface of its own, so the model can miss the growth of an oxide that ends a real window. The cycles ended sooner only where they repeated exactly, or were very slow to integrate. Any others are marked as still changing if their deposit varied by over 5% plus 0.005 atoms a nm² in the last 30, unless they swing. A swing's mean can depend on the time steps. Bare foreign adatoms that are under 1e-20 a site name no solid, unless the face also holds islands of them, or bare carbon chains.", "crowding": "A fragment's binding weakens as in DFT's layers of it, or of one with the same two or more atoms other than H, and steeply beyond the densest, which a small cell can make too sharp for a large ligand. Any other, and NH3, is raised by the layer's spreading pressure times its van der Waals footprint, and if it's volatile by at most its binding. Any attraction in DFT's layers is left out, unless single atoms gather into islands. A gas with a calculated vapour pressure counts as volatile above 1e-4 Pa, a sharp switch that can itself start or stop the growth. Only this cycle's own layers lend their curves, so another cycle on this face may crowd the same fragment differently. A molecule that may lie on top of the layer takes almost no room, so one that evaporates slowly can pile up past a layer. A metal complex's saddle is raised as its reactants are, and any other by the mean of its two sides. There are no hydrogen bonds between unlike species, so NH3 and H2O are hindered too much. In 5678 of our rev-vdW-DF2 calculations of a fragment or a saddle in a layer of another, made after this rule was chosen, the mean rise was 0.52 eV, and 0.80 eV by this rule, whose mean error was 0.50 eV (77% of the rises' mean size). 40% of those layers were of O, CO, Cl or F, and 75% on pure metals. A full layer can jam, since a step's products need their whole size in it, which can give a false lack of growth. Growth can be very sensitive to those sizes: making one residue 7% smaller cut one cycle's a hundredfold, and giving fragments that differ only in H their own sizes, in place of one, moved some onsets by over 200 K, in several functionals alike. The model also assumes that H crowds only H, that bare metal atoms crowd only each other, that a co-reactant's own O, N, halogen, Si, B, Al or Zn species crowd only each other (but for O beside a halide or oxide precursor), and that all the rest crowd each other. In DFT's layers those groups do crowd each other. The assumption stands in for a real layer's defects and for reactions on top of it, so the groups' amounts can add up to more than a real face holds. One further run has a single group. Where a layer was calculated in two cells, and its lone fragment binds more strongly in the wider one than in the narrower, that gain is left out, as is any smaller repulsion."}, "checks_against_measurements": ["This model missed our pass mark against published processes (70% of each outcome right, and temperatures within 50 K, better than guessing their median and 75% in order). So did an earlier version, whose cases guided its changes. It ran at its own doses, on flat faces, and is fitted to no case, but wasn't built blind to any. Growth counted, self-limited or not, at any temperature that the paper tried, unless one foreign solid stayed favoured. The figures are rev-vdW-DF2's. Its new cases are too few for a pass. Of 6 processes that grew the metal, it grew it in 3, but all of those are just old cases with one more dose. In 6 that grew an oxide or a nitride, it grew no metal, but nothing else either. For 7 precursors, its temperatures of decomposition were a mean 219 K from the published ones (42% of the absolute temperature; +162 K with its sign), or 120 K (23%; +40 K) if their carbon can become graphite, against 85 K for guessing their median. Many of the published ones are only upper bounds, and one is disputed. On the old cases, which are no test of the changes, it grew the metal in 19 of the 24 that did (RPBE in 4, and rev-vdW-DF2 in 2 if every adsorbate crowds every other), and wrongly in 3 of the 11 that didn't. It was off by 78 K (16%; +58 K) in 18 lowest reported temperatures of growth, against 47 K for guessing, and by 267 K (50%; +255 K) in 8 of decomposition, or 126 K (24%; +37 K) with graphite, against 86 K. Temperatures outside 50 to 650 °C count as those ends, and without graphite 9 of the 15 precursors didn't decompose below 650 °C. Most of the processes that grew the metal burn the ligands of Ru, Rh or Ir, and none confirms the model's growth from a chloride, or of a silicide or an aluminide.", "Against the tabulated enthalpies of 26 whole reactions of 12 precursors (halides, carbonyls and RuO₄), for each molecule of precursor, the mean absolute error was 1.57 eV (47% of the mean size) in rev-vdW-DF2, 1.59 (47%) in r²SCAN+rVV10, 1.94 (57%) in optB88-vdW and 1.76 (52%) in RPBE. Every one was too far uphill in every method, so the methods' spread doesn't show this error. VASP repeated three of them in all but RPBE, and was a further 0.05 to 0.36 eV uphill (2% to 13% of the error). In rev-vdW-DF2, 93 differences between them of over 0.3 eV (5.1 on average) were 15% off, and 95% had the right sign. So rev-vdW-DF2 missed our pass mark (0.5 eV and 15%). For 3 that burn two precursors' ligands, the mean absolute error was 5.53 eV (8.9% of the mean size) in rev-vdW-DF2, 4.46 (7.1%) in r²SCAN+rVV10, 5.67 (9.1%) in optB88-vdW and 4.88 (7.8%) in RPBE. So rev-vdW-DF2 missed our pass mark (the same).", "Against 15 barriers of small molecules on Ru, Rh, Ir and NiAl, derived from measurements (three are those of functionals that match molecular beams, one of them RPBE), the mean absolute error was 0.41 eV (46% of the mean size) in rev-vdW-DF2, 0.50 (55%) in r²SCAN+rVV10, 0.35 (39%) in optB88-vdW and 0.16 (18%) in RPBE. On average rev-vdW-DF2 put the 7 from the gas 0.56 eV (77%) too low, the 5 splittings on the surface 0.29 eV (31%) too low and the 3 recombinations 0.28 eV (22%) too high. In rev-vdW-DF2, 29 differences between them of over 0.2 eV (0.87 on average) were 58% off, and 86% had the right sign. So rev-vdW-DF2 missed our pass mark (0.2 eV and 25%, with differences under 50% off and 85% right in sign). RPBE met it. Trends between faces are barely tested. No measured case had a halogen, a precursor or a large ligand, or was on Mo or a silicide.", "Against 9 binding energies of H, O and small molecules on Ru, Rh and Ir, derived from measurements, the mean absolute error was 0.33 eV (29% of the mean size) in rev-vdW-DF2, 0.49 (43%) in r²SCAN+rVV10, 0.33 (29%) in optB88-vdW and 0.29 (25%) in RPBE. In rev-vdW-DF2, all of them were too strong. RPBE's error is mostly that of NH₃ and two alkanes, which it binds too weakly or not at all. In rev-vdW-DF2, 7 differences between them of over 0.2 eV (0.61 on average) were 25% off, and 100% had the right sign. So rev-vdW-DF2 missed our pass mark (0.2 eV and 25%, with differences under 50% off and 85% right in sign). Trends between faces are barely tested. No measured case had a halogen, a precursor or a large ligand, or was on Mo or a compound."], "this_network": {"fragments": 98, "steps": {"with a saddle": 153, "with no saddle on their lowest proposed path": 3, "with an estimated top": 1}, "layers": 17}, "how_steps_are_given": "Each functional's list is the reaction energy and the barrier (electronic, in eV), and log10 of the rate constant per second at 200, 300 and 400 °C. All are for the bare face, and count from reactants that lie apart, so crowding changes them. A rate is the constant times each reactant's coverage, and a landing's is for one site at its dose's pressure. The bonds and the prefactor are rev-vdW-DF2's, and the prefactor goes with the electronic barrier at 300 °C. The lists of fastest steps rank only scissions, chosen transfers and desorption, and not additions or most other reverse steps, which may be faster.", "cycle": {"simulation": "rev-vdW-DF2's at 400 °C", "outcome": "no growth of Ru, with solid C favoured", "route": "A closed route for one unit of film, which doesn't run at any useful rate. It's pieced together from the commonest steps in any of that simulation's cycles, with a preference for taking up a co-reactant and for ordinary by-products.", "net": {"reaction": "Ru(acac)2(CO)2(g) + 1/9 (CH3)3CNH2(g) → Ru(s) + Hacac(g) + 16/9 CH3CCH(g) + 2 CO2(g) + 1/9 HCN(g)", "electronic energy, and free energy at 200, 300 and 400 °C with each gas at 1 bar, in eV": {"rev-vdW-DF2": [3.52, 0.39, -0.19, -0.78], "r²SCAN+rVV10": [3.98, 0.86, 0.27, -0.31], "optB88-vdW": [3.72, 0.6, 0.01, -0.57], "RPBE": [2.51, -0.61, -1.2, -1.78]}, "agreement": "The functionals disagree on the sign at 300 °C, where they differ by up to 1.47 eV, or 352% of its mean size.", "by_other_methods": {"about": "Enthalpy at 298 K, partly from measurement. The gases and the solid's free atoms are in each method, in Gaussians, with rev-vdW-DF2's vibrations. The atoms condense by their elements' measured enthalpies of sublimation (CRC Handbook, 2000), and a compound forms from its elements in rev-vdW-DF2. It has no spin–orbit coupling, whose lowering of a heavy atom would put deposition further downhill. No rate or simulation uses it. Against the tabulated enthalpies of 12 reductions of gaseous halides and oxides by H₂, the mean absolute error was 0.46 eV (20% of the mean size) in ωB97M-V, 0.55 (23%) in ωB97M(2) and 0.35 (15%) in CCSD(T). So ωB97M-V missed our pass mark (0.5 eV and 15%). On the 26 reactions by which the slabs' methods were checked, the mean absolute error was 0.72 eV (21% of the mean size) in ωB97M-V, 0.85 (25%) in ωB97M(2) and 0.32 (9.4%) in CCSD(T). On the 3 that burn ligands, the mean absolute error was 1.68 eV (2.7% of the mean size) in ωB97M-V, 1.68 (2.7%) in ωB97M(2) and 0.32 (2.1%) in CCSD(T) (on the 1 that gave a value). No scored case had Rh or Ir.", "enthalpy_at_25_°C_eV": {"CCSD(T)": 3.0, "ωB97M-V": 2.7, "ωB97M(2)": 3.3}}}, "doses": [{"dose": "Ru(acac)2(CO)2", "sum": "Ru(acac)2(CO)2(g) → Ru(s) + Hacac(g) + 3/2 CH3CCH(g) + 2 CO2(g) + 1/4 C2*", "steps": [{"step": "Ru(acac)2(CO)2(g) → Ru(acac)2(CO)2*", "rev-vdW-DF2": [-2.88, 0.0, 3.6, 3.6, 3.6], "r²SCAN+rVV10": [-3.7, 0.0, 3.6, 3.6, 3.6], "optB88-vdW": [-2.76, 0.0, 3.6, 3.6, 3.6], "RPBE": [0.52, 0.52, -9.6, -8.7, -8.1]}, {"step": "Ru(acac)(CO)2* → Ru(acac)(CO)* + CO*", "rev-vdW-DF2": [0.14, 0.37, 10.6, 11.3, 11.9], "r²SCAN+rVV10": [0.18, 0.37, 10.5, 11.3, 11.8], "optB88-vdW": [-0.04, 0.27, 11.5, 12.1, 12.5], "RPBE": [-0.89, 0.07, 13.0, 13.1, 13.1], "bonds_at_the_saddle": "Ru–C 2.89 Å", "log10_prefactor": 14.5}, {"step": "Ru(acac)(CO)* → Ru(acac)* + CO*", "rev-vdW-DF2": [0.16, 0.18, 10.5, 10.7, 10.9], "r²SCAN+rVV10": [0.18, 0.18, 11.6, 11.6, 11.6], "optB88-vdW": [0.14, 0.27, 9.5, 9.9, 10.2], "RPBE": [0.0, 0.83, 3.6, 5.0, 6.0], "bonds_at_the_saddle": "Ru–C 2.34 Å", "log10_prefactor": 12.3}, {"step": "Ru(acac)* → Ru(CH3C(O)CHC(CH2)O)* + H*", "rev-vdW-DF2": [-0.72, 0.23, 10.7, 10.9, 11.0], "r²SCAN+rVV10": [-0.91, 0.08, 12.4, 12.2, 12.1], "optB88-vdW": [-0.56, 0.43, 8.6, 9.2, 9.5], "RPBE": [0.11, 1.06, 1.9, 3.6, 4.8], "bonds_at_the_saddle": "C–H 1.39 Å", "log10_prefactor": 12.9}, {"step": "Ru(CH3C(O)CHC(CH2)O)* → Ru* + CH3C(O)CHC(CH2)O*", "rev-vdW-DF2": [-0.05, 0.51, 7.1, 8.0, 8.7], "r²SCAN+rVV10": [-0.1, 0.51, 7.1, 8.0, 8.7], "optB88-vdW": [0.04, 0.51, 7.1, 8.0, 8.7], "RPBE": [0.18, 0.55, 6.7, 7.7, 8.4], "bonds_at_the_saddle": "Ru–O 2.33 Å", "log10_prefactor": 12.5}, {"step": "CH3C(O)CHC(CH2)O* → CH2C(O)CHC(CH2)O* + H*", "rev-vdW-DF2": [-0.6, 0.17, 11.9, 12.1, 12.2], "r²SCAN+rVV10": [-0.65, 0.18, 11.8, 12.0, 12.1], "optB88-vdW": [-0.53, 0.25, 11.0, 11.3, 11.5], "RPBE": [-0.47, 0.27, 10.9, 11.2, 11.4], "bonds_at_the_saddle": "C–H 1.44 Å", "log10_prefactor": 13.5}, {"step": "CH2C(O)CHC(CH2)O* → CH2C(O)CHC(CH)O* + H*", "rev-vdW-DF2": [0.43, 0.96, 4.6, 6.2, 7.2], "r²SCAN+rVV10": [0.42, 0.98, 4.4, 6.0, 7.1], "optB88-vdW": [0.56, 1.09, 3.3, 5.0, 6.3], "RPBE": [0.59, 1.13, 2.9, 4.7, 6.0], "bonds_at_the_saddle": "C–H 1.65 Å", "log10_prefactor": 14.6}, {"step": "CH2C(O)CHC(CH)O* → CH2C(O)CHC(C)O* + H*", "rev-vdW-DF2": [-0.2, 0.45, 9.4, 10.1, 10.6], "r²SCAN+rVV10": [-0.29, 0.41, 9.9, 10.5, 10.9], "optB88-vdW": [-0.16, 0.5, 8.9, 9.7, 10.2], "RPBE": [-0.2, 0.45, 9.4, 10.1, 10.5], "bonds_at_the_saddle": "C–H 1.62 Å", "log10_prefactor": 14.0}, {"step": "CH2C(O)CHC(C)O* → CH2C(CH)O* + CCO*", "rev-vdW-DF2": [0.13, 0.92, 5.1, 6.7, 7.9], "r²SCAN+rVV10": [0.21, 1.06, 3.6, 5.5, 6.9], "optB88-vdW": [0.12, 0.91, 5.2, 6.8, 8.0], "RPBE": [-0.25, 0.66, 7.9, 9.1, 9.9], "bonds_at_the_saddle": "C–C 1.93 Å", "log10_prefactor": 14.9}, {"step": "CH2C(CH)O* → CH2C(C)O* + H*", "rev-vdW-DF2": [-0.27, 0.37, 10.2, 10.7, 11.1], "r²SCAN+rVV10": [-0.33, 0.36, 10.3, 10.8, 11.2], "optB88-vdW": [-0.23, 0.41, 9.7, 10.3, 10.8], "RPBE": [-0.22, 0.41, 9.7, 10.3, 10.8], "bonds_at_the_saddle": "C–H 1.61 Å", "log10_prefactor": 14.0}, {"step": "CH2C(C)O* → CCO* + CH2*", "rev-vdW-DF2": [-0.27, 0.54, 8.8, 9.7, 10.3], "r²SCAN+rVV10": [-0.24, 0.63, 7.9, 9.0, 9.7], "optB88-vdW": [-0.24, 0.61, 8.1, 9.1, 9.8], "RPBE": [-0.49, 0.41, 10.3, 10.9, 11.3], "bonds_at_the_saddle": "C–C 1.91 Å", "log10_prefactor": 14.5}, {"step": "CCO* → CO* + C*", "times": "2", "rev-vdW-DF2": [-0.63, 0.38, 9.0, 9.6, 10.0], "r²SCAN+rVV10": [-0.81, 0.31, 9.7, 10.2, 10.6], "optB88-vdW": [-0.62, 0.43, 8.4, 9.2, 9.7], "RPBE": [-0.59, 0.44, 8.4, 9.1, 9.6], "bonds_at_the_saddle": "C–C 1.76 Å", "log10_prefactor": 13.0}, {"step": "CO* → C* + O*", "times": "2", "rev-vdW-DF2": [-0.25, 2.03, -8.7, -5.1, -2.5], "r²SCAN+rVV10": [-0.44, 2.07, -9.1, -5.4, -2.8], "optB88-vdW": [-0.18, 2.13, -9.8, -5.9, -3.2], "RPBE": [0.21, 2.42, -12.9, -8.5, -5.4], "bonds_at_the_saddle": "C–O 1.77 Å", "log10_prefactor": 12.8}, {"step": "CO* + O* → CO2*", "times": "2", "rev-vdW-DF2": [1.39, 1.67, -4.9, -1.8, 0.4], "r²SCAN+rVV10": [1.45, 1.85, -6.7, -3.3, -0.9], "optB88-vdW": [1.46, 1.68, -5.0, -1.9, 0.3], "RPBE": [1.5, 1.68, -4.9, -1.8, 0.3], "bonds_at_the_saddle": "O–C 1.69 Å", "log10_prefactor": 12.9}, {"step": "CO2* → CO2(g)", "times": "2", "rev-vdW-DF2": [0.5, 0.5, 10.9, 11.8, 12.4], "r²SCAN+rVV10": [0.74, 0.74, 8.3, 9.7, 10.6], "optB88-vdW": [0.45, 0.45, 11.4, 12.2, 12.8], "RPBE": [-0.37, 0.0, 13.0, 13.1, 13.1], "log10_prefactor": 16.2}, {"step": "CH2* → CH* + H*", "rev-vdW-DF2": [-0.59, 0.07, 12.9, 12.9, 13.0], "r²SCAN+rVV10": [-0.65, 0.06, 13.0, 13.0, 13.0], "optB88-vdW": [-0.57, 0.08, 12.7, 12.8, 12.8], "RPBE": [-0.55, 0.07, 12.8, 12.9, 12.9], "bonds_at_the_saddle": "C–H 1.50 Å", "log10_prefactor": 13.5}, {"step": "Ru(acac)2(CO)2* + H* → Ru(acac)(CO)2* + Hacac*", "note": "Its top isn't a converged saddle, but is held where a learned potential's was.", "rev-vdW-DF2": [-1.14, 2.4, 4.5, 5.9], "r²SCAN+rVV10": [-1.0, 1.3, 0.1, 2.6, 4.4], "optB88-vdW": [-0.97, 1.07, 2.5, 4.6, 6.1], "RPBE": [-0.4, 0.88, 4.5, 6.3, 7.5], "log10_prefactor": 14.0}, {"step": "Hacac* → Hacac(g)", "rev-vdW-DF2": [1.78, 1.78, 0.7, 4.0, 6.2], "r²SCAN+rVV10": [2.17, 2.17, -3.4, 0.6, 3.4], "optB88-vdW": [1.73, 1.73, 1.2, 4.4, 6.6], "RPBE": [-0.16, 0.0, 13.0, 13.1, 13.1], "log10_prefactor": 19.7}, {"step": "C* + H* → CH*", "times": "1/2", "rev-vdW-DF2": [-0.05, 0.79, 4.9, 6.4, 7.5], "r²SCAN+rVV10": [0.04, 0.86, 4.2, 5.8, 7.0], "optB88-vdW": [-0.11, 0.79, 5.0, 6.4, 7.5], "RPBE": [-0.12, 0.78, 5.1, 6.6, 7.6], "bonds_at_the_saddle": "C–H 1.62 Å", "log10_prefactor": 13.4}, {"step": "CH* + C* → CHC*", "times": "3/2", "rev-vdW-DF2": [0.3, 1.35, -1.4, 1.1, 2.9], "r²SCAN+rVV10": [0.41, 1.48, -2.8, 0.0, 1.9], "optB88-vdW": [0.32, 1.36, -1.5, 1.1, 2.8], "RPBE": [0.26, 1.31, -0.9, 1.5, 3.2], "bonds_at_the_saddle": "C–C 2.12 Å", "log10_prefactor": 13.0}, {"step": "CHC* + H* → CH2C*", "times": "3/2", "rev-vdW-DF2": [0.1, 0.9, 3.8, 5.4, 6.6], "r²SCAN+rVV10": [0.18, 0.94, 3.3, 5.1, 6.3], "optB88-vdW": [-0.03, 0.91, 3.7, 5.4, 6.6], "RPBE": [-0.05, 0.89, 3.9, 5.6, 6.8], "bonds_at_the_saddle": "C–H 1.48 Å", "log10_prefactor": 13.4}, {"step": "CH2C* + H* → CH3C*", "times": "3/2", "rev-vdW-DF2": [0.1, 0.57, 6.9, 8.0, 8.8], "r²SCAN+rVV10": [0.18, 0.6, 6.6, 7.7, 8.6], "optB88-vdW": [0.01, 0.58, 6.8, 8.0, 8.7], "RPBE": [-0.08, 0.55, 7.1, 8.1, 8.9], "bonds_at_the_saddle": "C–H 1.61 Å", "log10_prefactor": 13.0}, {"step": "CH3C* + C* → CH3CC*", "times": "3/2", "rev-vdW-DF2": [0.33, 1.29, -0.9, 1.4, 3.1], "r²SCAN+rVV10": [0.43, 1.41, -2.2, 0.4, 2.2], "optB88-vdW": [0.35, 1.3, -1.1, 1.3, 3.0], "RPBE": [0.28, 1.24, -0.5, 1.8, 3.4], "bonds_at_the_saddle": "C–C 2.07 Å", "log10_prefactor": 12.7}, {"step": "CH3CC* + H* → CH3CCH*", "times": "3/2", "rev-vdW-DF2": [0.12, 0.76, 5.4, 6.8, 7.8], "r²SCAN+rVV10": [0.2, 0.81, 4.8, 6.3, 7.4], "optB88-vdW": [0.07, 0.75, 5.4, 6.8, 7.8], "RPBE": [0.08, 0.75, 5.5, 6.9, 7.9], "bonds_at_the_saddle": "C–H 1.59 Å", "log10_prefactor": 13.5}, {"step": "CH3CCH* → CH3CCH(g)", "times": "3/2", "rev-vdW-DF2": [3.1, 3.1, -15.6, -9.9, -5.9], "r²SCAN+rVV10": [3.38, 3.38, -18.5, -12.3, -8.0], "optB88-vdW": [2.91, 2.91, -13.5, -8.2, -4.5], "RPBE": [2.11, 2.11, -5.0, -1.2, 1.5], "log10_prefactor": 17.4}, {"step": "2 C* → C2*", "times": "1/4", "rev-vdW-DF2": [0.74, 1.89, -6.7, -3.2, -0.8], "r²SCAN+rVV10": [0.87, 2.03, -8.3, -4.5, -1.8], "optB88-vdW": [0.73, 1.89, -6.8, -3.3, -0.8], "RPBE": [0.68, 1.84, -6.2, -2.8, -0.4], "bonds_at_the_saddle": "C–C 2.03 Å", "log10_prefactor": 13.4}, {"step": "Ru* → Ru(s)", "reaction_energy_eV": {"rev-vdW-DF2": -1.34, "r²SCAN+rVV10": -1.37, "optB88-vdW": -1.26, "RPBE": -1.24}}]}, {"dose": "(CH3)3CNH2", "sum": "1/9 (CH3)3CNH2(g) + 1/4 C2* → 5/18 CH3CCH(g) + 1/9 HCN(g)", "steps": [{"step": "(CH3)3CNH2(g) → (CH3)3CNH2*", "times": "1/9", "rev-vdW-DF2": [-1.44, 0.0, 5.0, 4.9, 4.9], "r²SCAN+rVV10": [-1.65, 0.0, 5.0, 4.9, 4.9], "optB88-vdW": [-1.48, 0.0, 5.0, 4.9, 4.9], "RPBE": [-0.3, 0.0, 3.5, 3.1, 2.9]}, {"step": "(CH3)3CNH2* → CH3C(CH2)(CH3)NH2* + H*", "times": "1/9", "rev-vdW-DF2": [-0.31, 0.57, 7.8, 8.6, 9.2], "r²SCAN+rVV10": [-0.42, 0.56, 7.9, 8.7, 9.3], "optB88-vdW": [-0.15, 0.69, 6.5, 7.5, 8.3], "RPBE": [0.06, 0.85, 4.8, 6.2, 7.1], "bonds_at_the_saddle": "C–H 1.55 Å", "log10_prefactor": 13.6}, {"step": "CH3C(CH2)(CH3)NH2* → CH3C(CH)(CH3)NH2* + H*", "times": "1/9", "rev-vdW-DF2": [-0.33, 0.34, 10.5, 11.0, 11.4], "r²SCAN+rVV10": [-0.37, 0.36, 10.3, 10.9, 11.2], "optB88-vdW": [-0.25, 0.38, 10.1, 10.7, 11.1], "RPBE": [-0.23, 0.39, 10.0, 10.6, 11.0], "bonds_at_the_saddle": "C–H 1.64 Å", "log10_prefactor": 14.0}, {"step": "CH3C(CH)(CH3)NH2* → CH3C(C)(CH3)NH2* + H*", "times": "1/9", "rev-vdW-DF2": [-0.56, 0.24, 11.4, 11.7, 11.9], "r²SCAN+rVV10": [-0.64, 0.22, 11.5, 11.8, 12.0], "optB88-vdW": [-0.51, 0.27, 11.0, 11.4, 11.7], "RPBE": [-0.52, 0.29, 10.8, 11.2, 11.5], "bonds_at_the_saddle": "C–H 1.58 Å", "log10_prefactor": 13.7}, {"step": "CH3C(C)(CH3)NH2* → CH3C(C)CH3* + NH2*", "times": "1/9", "rev-vdW-DF2": [-0.39, 0.97, 4.0, 5.7, 6.8], "r²SCAN+rVV10": [-0.44, 1.0, 3.6, 5.4, 6.6], "optB88-vdW": [-0.38, 0.95, 4.1, 5.8, 7.0], "RPBE": [-0.31, 1.05, 3.1, 4.9, 6.2], "bonds_at_the_saddle": "C–N 2.08 Å", "log10_prefactor": 14.2}, {"step": "CH3C(C)CH3* → CH3C(C)CH2* + H*", "times": "1/9", "rev-vdW-DF2": [-0.27, 0.71, 6.5, 7.6, 8.3], "r²SCAN+rVV10": [-0.39, 0.73, 6.3, 7.4, 8.2], "optB88-vdW": [-0.12, 0.83, 5.3, 6.5, 7.5], "RPBE": [-0.04, 0.87, 4.8, 6.2, 7.2], "bonds_at_the_saddle": "C–H 1.57 Å", "log10_prefactor": 13.8}, {"step": "CH3C(C)CH2* → CH3C(C)CH* + H*", "times": "1/9", "rev-vdW-DF2": [-0.24, 0.34, 10.6, 11.1, 11.4], "r²SCAN+rVV10": [-0.27, 0.34, 10.6, 11.0, 11.4], "optB88-vdW": [-0.2, 0.38, 10.1, 10.7, 11.1], "RPBE": [-0.22, 0.36, 10.4, 10.9, 11.2], "bonds_at_the_saddle": "C–H 1.59 Å", "log10_prefactor": 14.0}, {"step": "CH3C(C)CH* → CH3C(C)C* + H*", "times": "1/9", "rev-vdW-DF2": [0.07, 0.63, 7.6, 8.6, 9.3], "r²SCAN+rVV10": [0.05, 0.65, 7.5, 8.5, 9.2], "optB88-vdW": [0.16, 0.71, 6.8, 7.9, 8.7], "RPBE": [0.14, 0.7, 6.9, 8.0, 8.7], "bonds_at_the_saddle": "C–H 1.66 Å", "log10_prefactor": 14.2}, {"step": "CH3C(C)C* → CH3CC* + C*", "times": "1/9", "rev-vdW-DF2": [-0.26, 0.82, 5.0, 6.5, 7.6], "r²SCAN+rVV10": [-0.4, 0.82, 5.1, 6.6, 7.6], "optB88-vdW": [-0.23, 0.82, 5.0, 6.5, 7.6], "RPBE": [-0.21, 0.84, 4.9, 6.4, 7.5], "bonds_at_the_saddle": "C–C 2.05 Å", "log10_prefactor": 13.8}, {"step": "NH2* → NH* + H*", "times": "1/9", "rev-vdW-DF2": [-0.68, 0.69, 7.2, 8.2, 9.0], "r²SCAN+rVV10": [-0.77, 0.69, 7.2, 8.2, 9.0], "optB88-vdW": [-0.62, 0.75, 6.6, 7.7, 8.5], "RPBE": [-0.55, 0.79, 6.1, 7.3, 8.2], "bonds_at_the_saddle": "N–H 1.36 Å", "log10_prefactor": 14.3}, {"step": "NH* → H* + N*", "times": "1/9", "rev-vdW-DF2": [-0.18, 1.07, 3.3, 5.1, 6.3], "r²SCAN+rVV10": [-0.25, 1.1, 3.0, 4.8, 6.1], "optB88-vdW": [-0.13, 1.12, 2.9, 4.7, 6.0], "RPBE": [-0.15, 1.09, 3.2, 5.0, 6.2], "bonds_at_the_saddle": "N–H 1.44 Å", "log10_prefactor": 14.5}, {"step": "C2* + H* → CHC*", "times": "1/4", "rev-vdW-DF2": [-0.48, 0.82, 4.7, 6.3, 7.4], "r²SCAN+rVV10": [-0.42, 0.89, 4.1, 5.7, 6.9], "optB88-vdW": [-0.52, 0.83, 4.7, 6.3, 7.3], "RPBE": [-0.55, 0.82, 4.8, 6.3, 7.4], "bonds_at_the_saddle": "C–H 1.60 Å", "log10_prefactor": 13.5}, {"step": "CHC* + H* → CH2C*", "times": "1/6", "values": "as above"}, {"step": "CH2C* + H* → CH3C*", "times": "1/6", "values": "as above"}, {"step": "CHC* → CH* + C*", "times": "1/12", "rev-vdW-DF2": [-0.3, 1.04, 2.1, 3.9, 5.3], "r²SCAN+rVV10": [-0.41, 1.07, 1.8, 3.7, 5.1], "optB88-vdW": [-0.32, 1.03, 2.2, 4.0, 5.4], "RPBE": [-0.26, 1.05, 2.0, 3.9, 5.2], "bonds_at_the_saddle": "C–C 2.12 Å", "log10_prefactor": 13.1}, {"step": "CH3C* + C* → CH3CC*", "times": "1/6", "values": "as above"}, {"step": "CH3CC* + H* → CH3CCH*", "times": "5/18", "values": "as above"}, {"step": "CH3CCH* → CH3CCH(g)", "times": "5/18", "values": "as above"}, {"step": "C* + H* → CH*", "times": "0.02778", "values": "as above"}, {"step": "CH* + N* → HCN*", "times": "1/9", "rev-vdW-DF2": [1.1, 1.74, -5.2, -1.9, 0.4], "r²SCAN+rVV10": [1.22, 1.9, -6.9, -3.3, -0.8], "optB88-vdW": [1.12, 1.76, -5.4, -2.1, 0.2], "RPBE": [1.07, 1.7, -4.8, -1.6, 0.6], "bonds_at_the_saddle": "C–N 1.88 Å", "log10_prefactor": 13.4}, {"step": "HCN* → HCN(g)", "times": "1/9", "rev-vdW-DF2": [2.05, 2.05, -4.6, -0.9, 1.7], "r²SCAN+rVV10": [2.3, 2.3, -7.3, -3.1, -0.2], "optB88-vdW": [1.86, 1.86, -2.7, 0.7, 3.1], "RPBE": [1.21, 1.21, 4.3, 6.4, 8.0], "log10_prefactor": 17.1}]}]}, "competing_reactions": {"fastest_steps_of_each_reactant_and_ligand": {"Ru(acac)2(CO)2*": [{"step": "Ru(acac)2(CO)2* → Ru(CH3C(O)CHC(CH2)O)(acac)(CO)2* + H*", "rev-vdW-DF2": [-1.63, 0.04, 13.0, 13.1, 13.1], "r²SCAN+rVV10": [-1.8, 0.05, 13.0, 13.1, 13.1], "optB88-vdW": [-1.52, 0.07, 13.0, 13.0, 13.0], "RPBE": [-0.78, 0.06, 13.0, 13.0, 13.1], "bonds_at_the_saddle": "C–H 1.41 Å", "log10_prefactor": 13.4}, {"step": "Ru(acac)2(CO)2* → Ru(acac)2(CO)* + CO*", "rev-vdW-DF2": [-1.41, 0.1, 11.3, 11.6, 11.8], "r²SCAN+rVV10": [-1.51, 0.24, 9.8, 10.4, 10.8], "optB88-vdW": [-1.33, 0.02, 12.2, 12.3, 12.4], "RPBE": [-0.73, 0.04, 12.0, 12.2, 12.3], "bonds_at_the_saddle": "Ru–C 2.38 Å", "log10_prefactor": 12.5}, {"step": "Ru(acac)2(CO)2* → Ru(acac)(CO)2* + acac*", "note": "Its top is the highest of several saddles.", "rev-vdW-DF2": [-1.73, 0.7, 5.7, 7.0, 8.0], "r²SCAN+rVV10": [-1.67, 0.76, 5.0, 6.5, 7.6], "optB88-vdW": [-1.52, 0.62, 6.5, 7.7, 8.6], "RPBE": [-0.88, 0.78, 4.8, 6.3, 7.4], "bonds_at_the_saddle": "Ru–O 2.09 Å", "log10_prefactor": 13.2}, {"step": "Ru(acac)2(CO)2* → Ru(acac)2(CO)2(g)", "rev-vdW-DF2": [2.88, 2.88, -10.0, -4.5, -0.7], "r²SCAN+rVV10": [3.7, 3.7, -18.8, -11.7, -6.8], "optB88-vdW": [2.76, 2.76, -8.8, -3.5, 0.2], "RPBE": [-0.52, 0.0, 13.0, 13.1, 13.1], "log10_prefactor": 20.8}], "(CH3)3CNH2*": [{"step": "(CH3)3CNH2* → CH3C(CH2)(CH3)NH2* + H*", "values": "as above"}, {"step": "(CH3)3CNH2* → (CH3)3CNH2(g)", "rev-vdW-DF2": [1.44, 1.44, 2.4, 4.9, 6.7], "r²SCAN+rVV10": [1.65, 1.65, 0.2, 3.1, 5.1], "optB88-vdW": [1.48, 1.48, 1.9, 4.5, 6.3], "RPBE": [0.3, 0.3, 13.0, 13.1, 13.1], "log10_prefactor": 17.6}], "acac*": [{"step": "acac* → CH3C(O)CHC(CH2)O* + H*", "rev-vdW-DF2": [-0.54, 0.24, 12.0, 12.2, 12.4], "r²SCAN+rVV10": [-0.72, 0.12, 13.0, 13.1, 13.1], "optB88-vdW": [-0.45, 0.34, 11.0, 11.4, 11.7], "RPBE": [-0.41, 0.34, 11.0, 11.4, 11.7], "bonds_at_the_saddle": "C–H 1.43 Å", "log10_prefactor": 14.4}], "CO*": [{"step": "CO* → CO(g)", "rev-vdW-DF2": [2.03, 2.03, -5.3, -1.7, 0.8], "r²SCAN+rVV10": [2.22, 2.22, -7.3, -3.4, -0.6], "optB88-vdW": [1.99, 1.99, -4.8, -1.3, 1.1], "RPBE": [1.65, 1.65, -1.2, 1.7, 3.7], "log10_prefactor": 16.2}, {"step": "CO* → C* + O*", "values": "as above"}]}, "the_precursor_alone": {"about": "One dose and purge of the precursor on the clean face at 400 °C, in rev-vdW-DF2's simulation.", "gases_given_off_less_taken_up_per_nm2": {"H2(g)": 13, "CO(g)": 11, "Ru(acac)2(CO)2(g)": -1.9}, "left_on_each_nm2": {"C2*": 5.2, "C*": 0.55, "CHC*": 0.12, "CH*": 0.067}, "one_of_its_routes": "Ru(acac)2(CO)2(g) → Ru(s) + 6 CO(g) + 7 H2(g) + 3 C2*", "steps": [{"step": "Ru(acac)2(CO)2(g) → Ru(acac)2(CO)2*", "values": "as above"}, {"step": "Ru(acac)2(CO)2* → Ru(CH3C(O)CHC(CH2)O)(acac)(CO)2* + H*", "values": "as above"}, {"step": "Ru(CH3C(O)CHC(CH2)O)(acac)(CO)2* → Ru(acac)(CO)2* + CH3C(O)CHC(CH2)O*", "note": "Its lowest proposed path had no saddle. Any further barrier is the height of a pose on that path over the lowest one.", "rev-vdW-DF2": [-0.63, 0.51, 7.4, 8.4, 9.0], "r²SCAN+rVV10": [-0.58, 0.58, 6.7, 7.7, 8.5], "optB88-vdW": [-0.45, 0.52, 7.3, 8.3, 8.9], "RPBE": [-0.52, 0.57, 6.7, 7.8, 8.5], "log10_prefactor": 12.8}, {"step": "Ru(acac)(CO)2* → Ru(acac)(CO)* + CO*", "values": "as above"}, {"step": "Ru(acac)(CO)* → Ru(acac)* + CO*", "values": "as above"}, {"step": "Ru(acac)* → Ru(CH3C(O)CHC(CH2)O)* + H*", "values": "as above"}, {"step": "Ru(CH3C(O)CHC(CH2)O)* → Ru* + CH3C(O)CHC(CH2)O*", "values": "as above"}, {"step": "CH3C(O)CHC(CH2)O* → CH2C(O)CHC(CH2)O* + H*", "times": "2", "values": "as above"}, {"step": "CH2C(O)CHC(CH2)O* → CH2C(O)CHC(CH)O* + H*", "times": "2", "values": "as above"}, {"step": "CH2C(O)CHC(CH)O* → CH2C(O)CHC(C)O* + H*", "times": "2", "values": "as above"}, {"step": "CH2C(O)CHC(C)O* → CH2C(CH)O* + CCO*", "times": "2", "values": "as above"}, {"step": "CH2C(CH)O* → CH2C(C)O* + H*", "times": "2", "values": "as above"}, {"step": "CH2C(C)O* → CCO* + CH2*", "times": "2", "values": "as above"}, {"step": "CCO* → CO* + C*", "times": "4", "values": "as above"}, {"step": "CO* → CO(g)", "times": "6", "values": "as above"}, {"step": "CH2* → CH* + H*", "times": "2", "values": "as above"}, {"step": "Ru* → Ru(s)", "values": "as above"}, {"step": "CH* + C* → CHC*", "times": "3", "values": "as above"}, {"step": "CHC* → C2* + H*", "times": "3", "rev-vdW-DF2": [0.48, 1.31, 0.7, 2.9, 4.5], "r²SCAN+rVV10": [0.42, 1.31, 0.7, 2.9, 4.5], "optB88-vdW": [0.52, 1.35, 0.3, 2.6, 4.2], "RPBE": [0.55, 1.37, 0.0, 2.4, 4.0], "bonds_at_the_saddle": "C–H 1.60 Å", "log10_prefactor": 14.4}, {"step": "C* + H* → CH*", "values": "as above"}, {"step": "2 H* → H2*, with no saddle by assumption", "times": "7", "note": "Many starts of H2* fell apart as they relaxed on the learned potential PET-MAD, so the simulation lets it split and rejoin with no saddle, beside any path that has one. DFT didn't test that.", "reaction_energy_eV": {"rev-vdW-DF2": 0.71, "r²SCAN+rVV10": 0.77, "optB88-vdW": 0.67, "RPBE": 0.66}}, {"step": "H2* → H2(g)", "times": "7", "rev-vdW-DF2": [0.52, 0.52, 9.1, 9.9, 10.5], "r²SCAN+rVV10": [0.69, 0.69, 7.3, 8.5, 9.3], "optB88-vdW": [0.44, 0.44, 9.9, 10.6, 11.1], "RPBE": [0.28, 0.28, 11.6, 12.0, 12.3], "log10_prefactor": 14.5}]}, "by_thermodynamics": {"about": "Each reactant's most favourable overall reaction by itself or with the film, whatever its rate, among the calculated solids and this network's gases, by rev-vdW-DF2's free energy at 300 °C.", "Ru(acac)2(CO)2": {"reaction": "Ru(acac)2(CO)2(g) → Ru(s) + 11/2 C(s) + 3 CO2(g) + 7/2 CH4(g)", "electronic energy, and free energy at 200, 300 and 400 °C with each gas at 1 bar, in eV": {"rev-vdW-DF2": [-3.04, -6.67, -7.35, -8.02], "r²SCAN+rVV10": [-2.85, -6.47, -7.16, -7.82], "optB88-vdW": [-2.87, -6.49, -7.18, -7.85], "RPBE": [-3.36, -6.99, -7.67, -8.34]}, "agreement": "The functionals agree on the sign at 300 °C, where they differ by up to 0.51 eV, or 7% of its mean size."}, "(CH3)3CNH2": {"reaction": "(CH3)3CNH2(g) → 5/4 C(s) + 1/2 N2(g) + 11/4 CH4(g)", "electronic energy, and free energy at 200, 300 and 400 °C with each gas at 1 bar, in eV": {"rev-vdW-DF2": [-0.53, -2.19, -2.48, -2.77], "r²SCAN+rVV10": [-0.49, -2.15, -2.44, -2.73], "optB88-vdW": [-0.62, -2.29, -2.58, -2.87], "RPBE": [-0.92, -2.58, -2.88, -3.17]}, "agreement": "The functionals agree on the sign at 300 °C, where they differ by up to 0.44 eV, or 17% of its mean size."}}, "decomposition_in_the_gas": {"method": "Single points in Gaussian bases in our DFT code, on PBE0-D3(BJ) structures, for the single steps that a search with the learned potential OrbMol-v2 found likeliest. Saddles have transition-state theory's rates, and bonds that break without one a ceiling, from rejoining at every collision. The rates are for 10 Pa of the vapour in 100 Pa of N2, and are forward ones alone, so less is lost where the products rejoin. Surfaces, chains and routes of several steps aren't counted, and can be far faster. Against 5 measured rates of silanes' and aluminium alkyls' eliminations at high pressure, the rates were off by a mean factor of 18.1 in ωB97M-V, 19.8 in PBE0-D3(BJ) and 86.0 in r²SCAN-D4. As free-energy barriers, in ωB97M-V, 8 differences between them of over 0.2 eV (0.68 on average) were 29% off, and 100% had the right sign. So ωB97M-V missed our pass mark (tenfold, with differences under 50% off and 85% right in sign). No transition metal's rate was checked, nor the slowing at low pressure. These rates aren't in the simulation.", "Ru(acac)2(CO)2": {"fastest_at_400_°C": "Ru(acac)2(CO)2 → Ru(acac)2(CO) + CO", "log10 of a ceiling on the calculated channels' forward rate per second at 200, 300 and 400 °C": {"ωB97M-V": [0.8, 3.8, 5.8], "PBE0-D3(BJ)": [-1.2, 2.2, 4.5], "r²SCAN-D4": [-3.8, 0.0, 2.6], "ωB97M(2)": [-1.1, 2.2, 4.6], "CCSD(T)": [-0.4, 2.8, 5.1]}}, "(CH3)3CNH2": {"fastest_at_400_°C": "(CH3)3CNH2 → CH3C(CH3)NH2 + CH3", "log10 of a ceiling on the calculated channels' forward rate per second at 200, 300 and 400 °C": {"ωB97M-V": [-17.9, -11.6, -7.0], "PBE0-D3(BJ)": [-16.1, -9.9, -5.6], "r²SCAN-D4": [-13.8, -7.9, -3.9], "ωB97M(2)": [-18.6, -12.3, -7.6], "CCSD(T)": [-18.3, -11.8, -7.1]}}}}, "simulated_growth": {"about": "Simulated every 25 °C. Growth is the metal's atoms a nm² in the last cycle, and counts from 0.15. It's unlimited, as in chemical vapour deposition, if it's over 30 or if a dose of the precursor by itself still deposits over a quarter as much after 200 to 1,900 s of it, on the shared steps, which lack any traps or routes that this cycle's add. That deposit may then still be changing, by tenfold or more. What one reactant deposits otherwise is named at about that share, and etching is a net loss of the metal. Such rates assume an endless supply of gas. Self-limited growth needn't be saturated, since the cycle may clear the residues that stop a reactant by itself. A window is where growth is self-limited, the metal's share of the deposit is within 9 at.% of the film's, the precursor doesn't go on depositing with its residues, and no foreign solid is named. One is named only if it's favoured at the end of every dose (in unlimited growth, of the precursor's), among the elements and the incomplete set of compounds, nearly all binary, that were calculated. The face also has to hold over one atom a nm² of each of its foreign elements, even if only in whole ligands, so a solid may be favoured within a window too. Of several, the one that gains most for each of its atoms is named, though another may be more stable. All four functionals put every checked deposition from a halide, a carbonyl or RuO4 too far uphill, by about half of its enthalpy's mean size, so a lack of growth, or etching, may be false even where they agree.", "doubt": "The precursor's carbon has no sink in the model's main runs, so any that stays shuts the face, and limits the growth by assumption. A lack of deposition by the precursor alone, or a window's upper end, is therefore no sign that it's stable. In the other limit, if its carbon can also become graphite with no barrier, which may be too easy, the precursor alone first goes on depositing at 175 °C in rev-vdW-DF2. Only bare C atoms and chains become graphite, so any other fragments can jam the face, and delay that by over 100 K.", "rev-vdW-DF2": {"outcomes": {"50 to 650 °C": "no growth of Ru, with solid C favoured"}, "°C": [100, 150, 200, 250, 300, 350, 400], "Ru in a cycle": [0, 0, 0, 0, 0, 0, 0], "Ru from the precursor alone, with no sink for its carbon": [0, 0, 0, 0, 0, 0, 0], "Ru from the precursor alone, if its residues can form solids, and its carbon graphite, with no barrier": [0, 0.061, 2.5, 49, 460, 2900, 14000], "C left in broken ligands by its first dose": [12, 14, 18, 14, 12, 12, 11], "at_400_°C_where_the_cycles_give_no_growth": {"left_on_each_nm2": {"C2*": 6.4, "N*": 0.41, "C*": 0.057}}}, "r²SCAN+rVV10": {"outcomes": {"50 to 650 °C": "no growth of Ru, with solid C favoured"}, "°C": [100, 150, 200, 250, 300, 350, 400], "Ru in a cycle": [0, 0, 0, 0, 0, 0, 0], "Ru from the precursor alone, with no sink for its carbon": [0, 0, 0, 0, 0, 0, 0], "Ru from the precursor alone, if its residues can form solids, and its carbon graphite, with no barrier": [0, 0.011, 0.47, 11, 160, 1400, 8300], "C left in broken ligands by its first dose": [13, 12, 16, 16, 12, 12, 12], "at_400_°C_where_the_cycles_give_no_growth": {"left_on_each_nm2": {"C2*": 6.4, "N*": 0.29}}}, "optB88-vdW": {"outcomes": {"50 to 650 °C": "no growth of Ru, with solid C favoured"}, "°C": [100, 150, 200, 250, 300, 350, 400], "Ru in a cycle": [0, 0, 0, 0, 0, 0, 0], "Ru from the precursor alone, with no sink for its carbon": [0, 0, 0, 0, 0, 0, 0], "Ru from the precursor alone, if its residues can form solids, and its carbon graphite, with no barrier": [0, 0.21, 8.0, 130, 960, 4900, 22000], "C left in broken ligands by its first dose": [12, 15, 17, 12, 12, 11, 11], "at_400_°C_where_the_cycles_give_no_growth": {"left_on_each_nm2": {"C2*": 6.2, "N*": 0.56, "C*": 0.089}}}, "RPBE": {"outcomes": {"50 to 200 °C": "no growth of Ru", "225 to 650 °C": "no growth of Ru, with solid C favoured"}, "°C": [100, 150, 200, 250, 300, 350, 400], "Ru in a cycle": [0, 0, 0, 0, 0, 0, 0], "Ru from the precursor alone, with no sink for its carbon": [0, 0, 0, 0, 0, 0, 0], "Ru from the precursor alone, if its residues can form solids, and its carbon graphite, with no barrier": [0, 0, 0, 0, 0, 0, 0], "C left in broken ligands by its first dose": [0, 0, 0, 0, 0, 0, 0], "at_400_°C_where_the_cycles_give_no_growth": {"left_on_each_nm2": {"C*": 3.0, "N*": 0.73}, "most_limiting_step": "The face is still slowly filling with C, of which the doses remove less than they bring."}}, "rev-vdW-DF2, if every adsorbate crowds every other": {"50 to 650 °C": "no growth of Ru, with solid C favoured"}}, "one_simulated_cycle": {"about": "Cycle 100 of rev-vdW-DF2's simulation at 400 °C, on each nm². Only the largest amounts are given.", "doses": [{"dose": "Ru(acac)2(CO)2", "gases_given_off_less_taken_up": {}, "left_after_its_purge": {"C2*": 6.4, "N*": 0.41, "C*": 0.057}}, {"dose": "(CH3)3CNH2", "gases_given_off_less_taken_up": {}, "left_after_its_purge": {"C2*": 6.4, "N*": 0.41, "C*": 0.057}}]}, "simulated_window_up_to_400_°C": {"rev-vdW-DF2": "none", "r²SCAN+rVV10": "none", "optB88-vdW": "none", "RPBE": "none", "agreement": "No functional has one.", "rev-vdW-DF2, if every adsorbate crowds every other": "none"}}